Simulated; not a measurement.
{"formula": "LaCo2Zn", "space_group": "R-3m", "property": "magnetic ground state among collinear orders", "method": {"name": "r²SCAN", "program": "dft", "known_error": "On metals of V to Ni other than oxides and halides in our tests, it told rightly whether a magnet has a net moment or is an antiferromagnet in 82 of 96, made strong magnets' net moments 14% too large on average, and gave moments to 13 of 22 that have no magnetic order. Its competing phases and elements may have used any of our builds. Put on one zero, their energies agreed within 0.13 meV per atom in nine of ten, but about one magnetic run in fifty ended in another state."}, "notes": ["The moments are spins alone, and a site's is that within a sphere whose radius is about 0.4 of its atom's shortest bond.", "r²SCAN puts the magnetic metals Cr, Fe and Co too low in energy beside many of their compounds, so one that has been made can seem unstable, most of all where that element is among its competing phases.", "Plain r²SCAN's moments in the antiferromagnetic metals that we tested were about right where the measured ones are large, but 1 to 2 μB too high where those are about 2 μB or less. Plain r²SCAN also gives moments, small or large, to many metals that have no magnetic order."], "caution": "Some of these results are doubtful; see the notes after them.", "values": {"magnetic_order": "antiferromagnetic", "kind_of_order_is_decided_in_this_method": true, "net_moment_μB_per_formula_unit": 0.0, "site_moments_μB": {"Co": [1.69, -1.69], "Zn": [0.04, -0.04]}, "list_of_orders": [{"order": "the ground state's order (spins opposed in none of the Co–Co pairs at 2.45 Å and all at 5.22 Å)", "energy_meV_per_magnetic_atom": -10.6}, {"order": "parallel spins", "energy_meV_per_magnetic_atom": 0}, {"order": "spins opposed in 1/3 of the Co–Co pairs at 2.45 Å and 1/3 at 5.22 Å", "energy_meV_per_magnetic_atom": 120}, {"order": "spins opposed in 1/3 of the Co–Co pairs at 2.45 Å and 2/3 at 5.22 Å", "energy_meV_per_magnetic_atom": 124}, {"order": "spins opposed in all of the Co–Co pairs at 2.45 Å and none at 5.22 Å (0.2 μB on Co)", "energy_meV_per_magnetic_atom": 238}]}, "structure": {"cell": {"a": 4.191, "c": 15.129}, "sites": [["La", "3a", 0, 0, 0], ["Co", "6c", 0, 0, 0.1804], ["Zn", "3b", 0, 0, 0.5]], "relaxed_in": "r²SCAN", "starting_structure": "a calculated one from the Alexandria database"}, "ground_state": {"method": "r²SCAN", "program": "dft", "energy_above_hull_meV_per_atom": 95}, "notes_on_the_results": {"notes": ["By their coarse meshes of k-points, the list's energies can be several meV off.", "The crystal lies 95 meV per atom above another structure of this formula, one from Alexandria in space group Pmma.", "Spins are parallel out to 4.86 Å, and opposed in all of the Co–Co pairs at 5.22 Å and in all at 5.46 Å. The spins form alternating (001) layers, 5.0 Å apart.", "This is the lowest state found from nine collinear starts. The list's distances and energies, per Co, are from rougher runs with fewer k-points, on the structure relaxed from parallel spins. With the two compared states relaxed and with the full k-points, this state lies 12.3 meV per Co below parallel spins. The list leaves out further states, from +197 up."]}}